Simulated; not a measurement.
{"formula": "SrSnF6", "space_group": "Fm-3m", "property": "point defect", "of": {"defect": "interstitial F"}, "method": {"name": "HSE06 supercell at one k-point, with the atoms held where r²SCAN left them after a search in PBEsol, and corrected for its size", "program": "VASP 6.6.1, with our DFT code for the band gap and the permittivities, and pydefect 0.10.1 for the correction"}, "notes": ["Charges from +1 to −1 were calculated, in a supercell of 48 atoms whose images lie 10.7 Å apart. There, at one mean-value k-point, away from Γ, VASP relaxed nine defect structures with PBEsol, and then, with r²SCAN, the best at each charge that the defect held. A relaxation stops, often at its first step in the second functional, once it is predicted to gain under 4 meV more in the first or 8 meV in the second, and that gain is counted. One that runs out of steps may have up to 50 meV left. The size correction (after Kumagai and Oba) uses a static permittivity of 4.3.", "VASP then ran HSE06 on three of the defect's structures and on the perfect cell, with the atoms held. Those are the states that were stable in r²SCAN or might become so, and the hybrid hasn't tested any other charge. The valence-band top is the perfect cell's highest level, moved by r²SCAN's step from its k-point to the true top, and the gap of 8.1 eV is HSE06's by our DFT code. These values leave out spin–orbit coupling, which hardly changes the ground state's gap.", "Each charge's spin was chosen at a k-point that splits degenerate levels, and in PBEsol unless another came close there, so a higher one may be the true one. Only its likeliest places were calculated, so a lower one may have been missed. Only the nearest neighbours are listed, so longer bonds may be left out.", "The remaining notes are on the crystal's structure and ground state.", "The gap of a halide in r²SCAN is typically 25 to 35% too narrow, by our tests."], "caution": "Some of these results are doubtful; see the notes after them.", "values": {"host_band_gap_eV": 8.1, "stable_charges": [1, 0, -1], "transition_levels": [{"charges": "+1/0", "above_valence_band_eV": 1.3, "below_conduction_band_eV": 6.8}, {"charges": "0/-1", "above_valence_band_eV": 2.7, "below_conduction_band_eV": 5.4}]}, "structure": {"cell": {"a": 8.756}, "sites": [["Sr", "4a", 0, 0, 0], ["Sn", "4b", 0.5, 0.5, 0.5], ["F", "24e", 0.275, 0, 0]], "relaxed_in": "r²SCAN", "starting_structure": "a calculated one, made by putting other elements into a structure from the Materials Project or the Crystallography Open Database and relaxing it with the learned potential PET-OMat"}, "ground_state": {"method": "r²SCAN", "program": "our DFT code", "energy_above_hull_meV_per_atom": 16, "magnetic_order": "none"}, "notes_on_the_results": {"notes": ["As the Fermi level rises through the gap, the defect's charge goes from +1 to 0, then −1. (+1/0) lies 1.30 eV above the valence-band top and 6.80 eV below the conduction-band bottom. (0/−1) lies 2.70 eV above the valence-band top and 5.40 eV below the conduction-band bottom.", "Counting from the valence-band top, the study from r²SCAN's energies, in the same gap, has (+1/0) at 1.30 eV; (0/−1) at 2.94 eV.", "At a charge of −1, it has 1 Sn at 2.09 Å, 2 F at 2.44 Å and 2 Sr at 2.84 to 2.94 Å, and 2 F atoms have moved 0.9 Å away from it. At a charge of 0, with one unpaired electron and 84% of the atoms' spin on two F, it has 1 Sn at 2.12 Å and 2 F at 2.12 to 2.23 Å. At a charge of +1, it has 2 F at 1.71 Å.", "At a charge of 0, HSE06 leaves a force of 0.8 eV/Å, net of any in the perfect cell, on an atom, so that state might gain up to some tenths of an eV by relaxing.", "In the study in r²SCAN, the last hole at a charge of +1 is bound hardly more deeply, if at all, than one that traps itself in the perfect crystal, which gains 1.79 eV with its self-interaction avoided. So it may belong or pass to the host, and that charge may not be stable. HSE06 often makes so wide a gap too narrow, by a few tenths of an eV or, in the widest, by over 2 eV, so levels may lie further from one edge or both than is given, and one just inside the true gap may be missed.", "The remaining notes are on the crystal's structure and ground state.", "The crystal lies 16 meV per atom above another structure of this formula, one from our own calculations in space group P4_2/m."], "on_the_method": {"known_error": "This sort of defect wasn't checked systematically, but donors' levels deeper than 0.1 eV were 0.3 eV from measured ones on average, and anion vacancies' 0.5 eV."}}, "run_times": {"this_property": ["Our DFT code, HSE06 single point (8 atoms, 3×3×3 k-mesh): 7 s on 16 vCPUs (AMD EPYC).", "Our DFT code, r²SCAN single point with band energies (8 atoms, 5×5×5 k-mesh, bands at 4 k-points): 7 s on 4 vCPUs (AMD EPYC).", "Our DFT code, r²SCAN DFPT Γ-point phonons, permittivity and Born charges with their ground state (8 atoms, 4×4×4 k-mesh, further k-points of its own for the field's response): 36 s on 4 vCPUs (AMD EPYC).", "pydefect, finite-size charge corrections, 12 runs: 1 to 3 s each on 4 vCPUs (AMD EPYC), summing to 25 s.", "Its runs, timed or not, include those on the perfect crystal, and the semilocal search for the defect's structures."]}}